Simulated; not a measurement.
{"material": "ScAg on Ge(001)", "family": "metallic compounds on silicon and germanium", "design": {"semiconductor": "Ge", "face": "(001)", "contact": "ScAg"}, "name": "ScAg on Ge(001)", "semiconductor": "Ge", "semiconductor_face": "(001)", "contact": "ScAg", "contact_structure": "relaxed from COD 1509537", "contact_space_group": "Pm-3m", "spin": "none, so any magnetic order is left out", "terminating_element": null, "segregated_element": null, "method": "Periodic cells of alternating semiconductor and contact, each with two interfaces and its own orientation of the contact, which takes the strain. The learned potential PET-MAD chose each cell's endings and arrangement. Our DFT code then relaxed all but the semiconductor's middle in r²SCAN (PAW, 480 eV). A barrier joins r²SCAN's Fermi level to the bulk's HSE06 band edges through the electrostatic potential in that middle, with spin–orbit coupling in the valence edge. It and the interface energy are means of the cell's two interfaces. The interface energy is against the bulk semiconductor and the strained contact, whose strain energy is the learned potential's, at the chemical potentials given, which are in the middle of any range that is left free, and against the pure element for any added atoms. That with no reservoir has each cell at the potentials that favour it least, of those that the two crystals allow. A relaxation has settled once its forces are under 0.12 eV/Å and the next step promises under 0.03 eV, or once they are under 0.35 eV/Å and two steps have gained under 0.03 eV.", "check_against_measurements": {"summary": "This method failed its comparison with measurements on such contacts. Against published barriers of 12 compound contacts on Si and Ge, half of them sputtered nitrides and most with one reading, it was 0.30 eV off (root mean square). The difference between two contacts was 0.36 eV off, which is worse than the 0.26 eV of predicting none, and had the right sign in only 7 of 18 pairs that differ by 0.2 eV or more. Three of the nitrides, including the worst miss, had an amorphous layer at the interface, which the calculation lacks, but it fails without them too. SiGe and interface energies are unchecked. So these values are this method's, and aren't known to be a real contact's.", "properties": {}}, "known_limit": "In the comparison with measurements, six of the seven contacts on Ge whose electron barriers were calculated under 0.35 eV measure 0.49 to 0.60 eV. So a low calculated electron barrier on Ge, or a high one for holes, is probably not a real contact's.", "notes": ["every interface is clean and at 0 K; the search lets the outer 3 to 4 Å of each crystal mix, which for a reactive metal can take up most or all of the contact, as that may be only 11 Å thick", "the search is short and can miss the lowest arrangement, and the barriers have no image lowering or band bending", "the k-mesh is shifted to leave out the zone's centre, so states at a band's very edge aren't sampled; a negative barrier means that the Fermi level lies in the band, and its size is rough", "VASP supplied the band edges' small steps from the k-mesh to the true extrema, and the spin–orbit shift"], "caution": "Some of these results are doubtful; see the notes after them.", "electron_barrier_eV": 0.25, "hole_barrier_eV": 0.41, "hse06_band_gap_eV": 0.65, "interface_energy_J_per_m2": -1.05, "interface_energy_with_no_reservoir_J_per_m2": -0.79, "values_are": "means over the cells", "cells_without_a_result": 0, "barrier_standard_error_eV": 0.12, "barrier_standard_error_is": "from the difference between a cell's two interfaces", "chemical_potentials_against_the_elements_eV": {"Ge": 0.0, "Sc": -0.29, "Ag": -0.29}, "cells": [{"contact_face": "(100)", "contact_strains_percent": [5.1, 5.1], "area_angstrom2": 64.4, "formula": "Ag20Ge60Sc29", "electron_barrier_eV": 0.26, "hole_barrier_eV": 0.39, "interface_energy_J_per_m2": -1.12, "rough_electron_barriers_at_the_semiconductors_upper_and_lower_faces_from_the_field_in_its_middle_eV": [0.43, 0.1], "depth_of_the_deepest_atom_whose_bonding_differs_from_the_bulks_angstrom": 4.3, "k_mesh": [4, 4, 1], "largest_force_eV_per_angstrom": 0.077, "relaxation_settled": true, "thickest_mixed_layer_angstrom": 5.4, "contact_atoms": 49, "contact_atoms_over_3.6_angstrom_from_the_semiconductors": 16, "structure_from_the_learned_potential": {"lattice_angstrom": [[8.027, 0.0, 0.0], [0.0, 8.027, 0.0], [1.702, 1.723, 36.161]], "species": ["Sc", "Sc", "Sc", "Sc", "Sc", "Ag", "Ag", "Ag", "Ag", "Ag", "Ge", "Ge", "Ge", "Sc", "Sc", "Sc", "Sc", "Ge", "Sc", "Sc", "Sc", "Ge", "Ge", "Ge", "Ge", "Ge", "Ge", "Ge", "Ge", "Ge", "Ge", "Ge", "Ge", "Ge", "Ge", "Ge", "Ge", "Ge", "Ge", "Ge", "Ge", "Ge", "Ge", "Ge", "Ge", "Ge", "Ge", "Ge", "Ge", "Ge", "Ge", "Ge", "Ge", "Ge", "Ge", "Ge", "Ge", "Ge", "Ge", "Ge", "Ge", "Ge", "Ge", "Ge", "Ge", "Ge", "Ge", "Ge", "Ge", "Sc", "Sc", "Ge", "Ge", "Ge", "Ge", "Ge", "Ag", "Sc", "Sc", "Sc", "Sc", "Sc", "Ge", "Ge", "Ag", "Ag", "Ge", "Ag", "Ag", "Sc", "Sc", "Sc", "Sc", "Sc", "Ag", "Ag", "Ag", "Ag", "Ag", "Sc", "Sc", "Sc", "Sc", "Sc", "Ag", "Ag", "Ag", "Ag", "Ag"], "cartesian_positions_angstrom": [[2.339, 7.804, -15.48], [0.596, 2.984, -14.764], [6.691, 6.126, -14.566], [5.378, 1.407, -14.653], [3.864, 4.393, -14.382], [1.458, 5.768, -13.757], [8.132, 0.277, -13.748], [2.741, 1.677, -13.403], [4.078, 7.088, -13.351], [6.556, 3.702, -12.97], [0.339, 2.052, -11.951], [7.601, 6.054, -11.877], [4.363, 2.891, -11.865], [6.061, 0.516, -11.62], [1.864, 7.739, -11.414], [1.851, 4.188, -11.437], [5.095, 5.468, -10.864], [2.781, 5.995, -9.542], [7.93, 1.968, -9.291], [4.13, 2.107, -9.268], [7.971, 6.079, -9.169], [5.796, 7.874, -9.008], [6.063, 4.008, -8.675], [2.038, 0.166, -8.618], [1.936, 3.86, -8.574], [7.894, 0.042, -7.201], [4.062, 8.028, -7.162], [4.051, 4.016, -7.116], [7.957, 4.023, -7.049], [4.014, 6.034, -5.711], [4.037, 1.998, -5.68], [-0.004, 6.08, -5.689], [-0.018, 1.992, -5.669], [6.02, 2.007, -4.257], [6.02, 6.02, -4.257], [2.007, 2.007, -4.257], [2.007, 6.02, -4.257], [6.02, 4.013, -2.838], [6.02, 8.027, -2.838], [2.007, 4.013, -2.838], [2.007, 8.027, -2.838], [0.0, 0.0, -1.419], [0.0, 4.013, -1.419], [4.013, 0.0, -1.419], [4.013, 4.013, -1.419], [0.0, 2.007, 0.0], [0.0, 6.02, 0.0], [4.013, 2.007, 0.0], [4.013, 6.02, 0.0], [2.007, 6.02, 1.419], [2.007, 2.007, 1.419], [6.02, 6.02, 1.419], [6.02, 2.007, 1.419], [2.007, 8.027, 2.838], [2.007, 4.013, 2.838], [6.02, 8.027, 2.838], [6.02, 4.013, 2.838], [4.013, 4.013, 4.257], [4.013, 0.0, 4.257], [8.027, 4.013, 4.257], [8.027, 0.0, 4.257], [4.045, 6.033, 5.627], [4.014, 1.989, 5.762], [8.002, 6.026, 5.704], [8.041, 1.996, 5.676], [5.915, 6.135, 7.191], [1.92, 1.937, 7.253], [2.11, 6.186, 7.13], [6.122, 1.921, 7.244], [7.958, 7.77, 8.114], [4.03, 0.13, 8.136], [2.286, 4.139, 8.463], [6.127, 4.044, 8.488], [2.026, 7.427, 10.048], [0.128, 4.991, 9.561], [6.354, 1.206, 10.04], [4.262, 3.181, 10.011], [1.297, 1.987, 10.056], [4.176, 8.196, 11.468], [7.572, 7.102, 11.402], [2.301, 4.984, 11.379], [6.843, 3.657, 11.556], [5.025, 5.671, 11.696], [3.069, 2.468, 12.274], [0.825, 2.141, 13.206], [6.359, 1.081, 13.185], [0.253, 5.385, 13.485], [4.758, 3.835, 13.566], [2.985, 6.654, 13.632], [5.738, 6.382, 14.43], [3.896, 1.293, 14.694], [2.254, 4.194, 14.904], [0.704, 7.828, 14.794], [7.035, 3.15, 15.053], [3.111, 6.816, 16.473], [7.957, 5.515, 16.5], [4.696, 4.073, 16.449], [1.27, 2.066, 16.551], [6.496, 0.572, 16.458], [0.841, 7.734, 18.182], [5.568, 6.318, 18.054], [2.26, 4.493, 18.148], [6.995, 3.034, 18.217], [3.909, 1.454, 17.75], [3.219, 6.877, 19.622], [7.81, 5.469, 19.9], [4.76, 4.149, 19.786], [1.314, 2.168, 19.662], [6.477, 0.542, 19.64]]}, "structure_relaxed_in_r2scan": {"lattice_angstrom": [[8.027, 0.0, 0.0], [0.0, 8.027, 0.0], [1.687, 1.771, 36.233]], "species": ["Sc", "Sc", "Sc", "Sc", "Sc", "Ag", "Ag", "Ag", "Ag", "Ag", "Ge", "Ge", "Ge", "Sc", "Sc", "Sc", "Sc", "Ge", "Sc", "Sc", "Sc", "Ge", "Ge", "Ge", "Ge", "Ge", "Ge", "Ge", "Ge", "Ge", "Ge", "Ge", "Ge", "Ge", "Ge", "Ge", "Ge", "Ge", "Ge", "Ge", "Ge", "Ge", "Ge", "Ge", "Ge", "Ge", "Ge", "Ge", "Ge", "Ge", "Ge", "Ge", "Ge", "Ge", "Ge", "Ge", "Ge", "Ge", "Ge", "Ge", "Ge", "Ge", "Ge", "Ge", "Ge", "Ge", "Ge", "Ge", "Ge", "Sc", "Sc", "Ge", "Ge", "Ge", "Ge", "Ge", "Ag", "Sc", "Sc", "Sc", "Sc", "Sc", "Ge", "Ge", "Ag", "Ag", "Ge", "Ag", "Ag", "Sc", "Sc", "Sc", "Sc", "Sc", "Ag", "Ag", "Ag", "Ag", "Ag", "Sc", "Sc", "Sc", "Sc", "Sc", "Ag", "Ag", "Ag", "Ag", "Ag"], "cartesian_positions_angstrom": [[2.321, 7.763, -15.47], [0.602, 2.96, -14.831], [6.647, 6.157, -14.556], [5.338, 1.354, -14.734], [3.845, 4.392, -14.427], [1.403, 5.717, -13.812], [8.119, 0.325, -13.746], [2.706, 1.688, -13.446], [4.05, 7.071, -13.332], [6.513, 3.676, -13.12], [0.294, 2.103, -11.918], [7.604, 6.089, -11.909], [4.341, 2.915, -11.889], [6.028, 0.535, -11.66], [1.872, 7.77, -11.453], [1.846, 4.22, -11.482], [5.112, 5.456, -10.881], [2.788, 5.996, -9.616], [7.962, 1.937, -9.27], [4.109, 2.108, -9.323], [7.943, 6.127, -9.193], [5.757, 7.861, -9.092], [6.039, 3.996, -8.677], [2.037, 0.146, -8.635], [1.959, 3.888, -8.599], [7.907, 0.033, -7.142], [4.071, 8.026, -7.172], [4.044, 4.014, -7.091], [7.952, 4.026, -7.058], [4.014, 6.042, -5.702], [4.03, 1.993, -5.674], [-0.0, 6.066, -5.661], [-0.006, 2.003, -5.655], [6.02, 2.007, -4.257], [6.02, 6.02, -4.257], [2.007, 2.007, -4.257], [2.007, 6.02, -4.257], [6.02, 4.013, -2.838], [6.02, 8.027, -2.838], [2.007, 4.013, -2.838], [2.007, 8.027, -2.838], [0.0, 0.0, -1.419], [0.0, 4.013, -1.419], [4.013, 0.0, -1.419], [4.013, 4.013, -1.419], [0.0, 2.007, 0.0], [0.0, 6.02, 0.0], [4.013, 2.007, 0.0], [4.013, 6.02, 0.0], [2.007, 6.02, 1.419], [2.007, 2.007, 1.419], [6.02, 6.02, 1.419], [6.02, 2.007, 1.419], [2.007, 8.027, 2.838], [2.007, 4.013, 2.838], [6.02, 8.027, 2.838], [6.02, 4.013, 2.838], [4.013, 4.013, 4.257], [4.013, 0.0, 4.257], [8.027, 4.013, 4.257], [8.027, 0.0, 4.257], [4.042, 6.032, 5.613], [4.032, 1.994, 5.749], [8.003, 6.023, 5.708], [8.036, 1.996, 5.662], [5.91, 6.16, 7.198], [1.936, 1.948, 7.222], [2.116, 6.2, 7.108], [6.111, 1.908, 7.223], [8.009, 7.777, 8.139], [4.025, 0.122, 8.262], [2.304, 4.152, 8.444], [6.087, 4.049, 8.461], [2.0, 7.497, 10.186], [0.127, 4.934, 9.566], [6.389, 1.216, 10.064], [4.255, 3.219, 10.028], [1.269, 2.056, 10.041], [4.193, 8.185, 11.527], [7.562, 7.053, 11.37], [2.241, 4.981, 11.432], [6.843, 3.648, 11.594], [5.006, 5.64, 11.601], [3.09, 2.476, 12.272], [0.826, 2.146, 13.161], [6.378, 1.03, 13.188], [0.248, 5.395, 13.515], [4.737, 3.891, 13.588], [3.002, 6.622, 13.653], [5.752, 6.391, 14.444], [3.92, 1.282, 14.672], [2.229, 4.157, 14.927], [0.742, 7.864, 14.797], [7.032, 3.111, 15.049], [3.123, 6.807, 16.492], [7.952, 5.522, 16.474], [4.697, 4.074, 16.469], [1.271, 2.045, 16.609], [6.513, 0.554, 16.494], [0.85, 7.733, 18.23], [5.572, 6.325, 18.067], [2.291, 4.485, 18.169], [6.988, 3.012, 18.234], [3.915, 1.446, 17.76], [3.257, 6.905, 19.618], [7.774, 5.501, 19.969], [4.766, 4.17, 19.805], [1.287, 2.17, 19.722], [6.448, 0.539, 19.676]]}}, {"contact_face": "(110)", "contact_strains_percent": [3.4, -5.6], "area_angstrom2": 80.5, "formula": "Ag27Ge84Sc34", "electron_barrier_eV": 0.23, "hole_barrier_eV": 0.42, "interface_energy_J_per_m2": -0.97, "rough_electron_barriers_at_the_semiconductors_upper_and_lower_faces_from_the_field_in_its_middle_eV": [0.05, 0.41], "k_mesh": [6, 2, 1], "largest_force_eV_per_angstrom": 0.054, "relaxation_settled": true, "thickest_mixed_layer_angstrom": 3.0, "contact_atoms": 61, "contact_atoms_over_3.6_angstrom_from_the_semiconductors": 21, "structure_from_the_learned_potential": {"lattice_angstrom": [[4.013, 4.013, 0.0], [-12.04, 8.027, 0.0], [-0.142, 0.569, 38.061]], "species": ["Ag", "Sc", "Sc", "Sc", "Ag", "Sc", "Ag", "Ag", "Ag", "Sc", "Ge", "Ge", "Ge", "Ag", "Ge", "Ag", "Ag", "Sc", "Sc", "Sc", "Ge", "Ge", "Sc", "Sc", "Ge", "Sc", "Ge", "Ag", "Ge", "Sc", "Ge", "Ge", "Ge", "Ge", "Ge", "Ge", "Ge", "Ge", "Ge", "Ge", "Ge", "Ge", "Ge", "Ge", "Ge", "Ge", "Ge", "Ge", "Ge", "Ge", "Ge", "Ge", "Ge", "Ge", "Ge", "Ge", "Ge", "Ge", "Ge", "Ge", "Ge", "Ge", "Ge", "Ge", "Ge", "Ge", "Ge", "Ge", "Ge", "Ge", "Ge", "Ge", "Ge", "Ge", "Ge", "Ge", "Ge", "Ge", "Ge", "Ge", "Ge", "Ge", "Ge", "Ge", "Ge", "Ge", "Ge", "Ge", "Ge", "Ge", "Ge", "Ge", "Ge", "Ge", "Ge", "Ge", "Ge", "Ge", "Ge", "Ge", "Sc", "Sc", "Sc", "Sc", "Ag", "Ag", "Ag", "Sc", "Sc", "Sc", "Ge", "Ge", "Ge", "Ge", "Ge", "Ag", "Ag", "Ag", "Sc", "Sc", "Sc", "Sc", "Ag", "Sc", "Ag", "Ag", "Ag", "Ag", "Ag", "Ag", "Sc", "Sc", "Sc", "Sc", "Sc", "Ag", "Ag", "Ag", "Ag", "Ag", "Sc", "Sc", "Sc", "Sc", "Sc"], "cartesian_positions_angstrom": [[-3.61, 3.869, -15.409], [-4.738, 6.75, -15.385], [-8.097, 7.547, -15.183], [1.622, 5.068, -15.439], [-0.459, 3.133, -15.383], [-11.354, 8.131, -15.194], [-9.474, 10.267, -15.499], [-5.929, 9.409, -15.31], [-6.886, 4.922, -14.957], [-1.65, 5.907, -14.87], [-9.733, 7.789, -12.932], [-3.402, 7.129, -12.945], [0.142, 4.633, -13.143], [-6.368, 7.287, -12.969], [2.941, 4.43, -13.036], [-2.09, 3.016, -13.052], [-7.753, 9.791, -13.186], [1.195, 2.214, -12.613], [-4.922, 4.809, -12.681], [-8.585, 5.445, -12.15], [-1.366, 6.167, -11.935], [-3.436, 3.405, -10.812], [-8.283, 8.22, -10.569], [-8.042, 11.572, -10.766], [-6.244, 6.112, -10.367], [0.099, 4.652, -10.264], [-6.089, 9.954, -9.93], [-1.209, 2.075, -10.084], [1.648, 2.019, -9.924], [-3.407, 6.154, -10.098], [-5.929, 4.007, -8.815], [-5.935, 7.932, -8.591], [2.111, 4.072, -8.507], [-10.085, 7.982, -8.422], [-2.001, 4.267, -8.583], [-3.875, 7.988, -7.18], [-4.018, 4.064, -7.183], [-7.964, 7.956, -7.122], [0.023, 4.096, -7.111], [-8.035, 11.999, -6.983], [0.004, 2.055, -5.687], [-8.037, 5.953, -5.702], [-8.021, 9.954, -5.658], [0.004, 6.094, -5.69], [-4.009, 6.028, -5.696], [-6.02, 10.033, -4.257], [-2.007, 6.02, -4.257], [-6.02, 6.02, -4.257], [2.007, 2.007, -4.257], [-2.007, 2.007, -4.257], [-10.033, 8.027, -2.838], [-2.007, 8.027, -2.838], [-6.02, 8.027, -2.838], [2.007, 4.013, -2.838], [-2.007, 4.013, -2.838], [-4.013, 8.027, -1.419], [0.0, 4.013, -1.419], [-4.013, 4.013, -1.419], [-8.027, 8.027, -1.419], [4.013, 4.013, -1.419], [-8.027, 6.02, 0.0], [0.0, 6.02, 0.0], [-4.013, 6.02, 0.0], [-8.027, 10.033, 0.0], [0.0, 2.007, 0.0], [-2.007, 6.02, 1.419], [2.007, 2.007, 1.419], [-2.007, 2.007, 1.419], [-6.02, 6.02, 1.419], [-6.02, 10.033, 1.419], [-2.007, 8.027, 2.838], [2.007, 4.013, 2.838], [-2.007, 4.013, 2.838], [-6.02, 8.027, 2.838], [-10.033, 8.027, 2.838], [0.0, 4.013, 4.257], [-8.027, 8.027, 4.257], [4.013, 4.013, 4.257], [-4.013, 4.013, 4.257], [-4.013, 8.027, 4.257], [0.004, 6.018, 5.687], [-8.02, 10.034, 5.677], [-0.026, 2.006, 5.704], [-4.01, 6.016, 5.676], [-8.034, 6.023, 5.691], [2.016, 2.032, 7.087], [-6.01, 5.993, 7.101], [-2.011, 6.009, 7.1], [-6.026, 10.064, 7.121], [-2.038, 1.932, 7.158], [-5.934, 8.009, 8.511], [-9.997, 8.105, 8.556], [-2.018, 3.997, 8.53], [-2.018, 8.0, 8.557], [2.011, 3.924, 8.673], [-7.915, 7.96, 10.041], [0.096, 0.328, 10.113], [-4.015, 3.954, 10.102], [-0.094, 3.848, 10.144], [-3.986, 7.99, 10.186], [-5.953, 10.082, 10.583], [-5.964, 5.965, 10.683], [-2.186, 1.911, 10.761], [-1.982, 5.94, 10.745], [-9.05, 10.142, 10.882], [-4.03, 4.194, 12.744], [-0.185, 3.964, 12.788], [-7.994, 8.099, 12.811], [0.186, 0.272, 12.878], [-4.137, 7.982, 12.928], [-6.012, 10.127, 13.356], [-6.231, 6.034, 13.431], [-9.797, 10.218, 13.304], [-2.041, 1.967, 13.47], [-1.972, 6.097, 13.458], [-9.912, 8.266, 15.278], [-0.013, 5.738, 15.454], [-6.32, 7.957, 15.36], [-2.251, 3.992, 15.34], [-5.604, 4.192, 15.311], [0.949, 3.028, 15.386], [-7.908, 10.305, 15.516], [-3.86, 6.509, 15.501], [-8.242, 5.899, 15.549], [-1.034, 1.046, 15.769], [2.495, 2.934, 17.911], [-6.06, 9.902, 17.784], [-0.593, 3.49, 17.71], [-3.972, 4.43, 17.747], [-6.991, 4.972, 17.979], [0.71, 0.678, 17.911], [-8.232, 8.083, 17.95], [1.319, 5.622, 18.041], [-1.812, 6.25, 17.909], [-5.116, 7.115, 17.943], [-9.892, 8.446, 20.484], [-6.599, 7.681, 20.416], [-0.947, 0.915, 20.31], [-0.425, 6.064, 20.575], [-3.392, 6.706, 20.31], [-7.793, 10.349, 20.298], [-4.58, 9.709, 20.312], [0.831, 3.138, 20.285], [-2.282, 3.955, 20.224], [-5.506, 4.774, 20.487]]}, "structure_relaxed_in_r2scan": {"lattice_angstrom": [[4.013, 4.013, 0.0], [-12.04, 8.027, 0.0], [-0.178, 0.469, 38.006]], "species": ["Ag", "Sc", "Sc", "Sc", "Ag", "Sc", "Ag", "Ag", "Ag", "Sc", "Ge", "Ge", "Ge", "Ag", "Ge", "Ag", "Ag", "Sc", "Sc", "Sc", "Ge", "Ge", "Sc", "Sc", "Ge", "Sc", "Ge", "Ag", "Ge", "Sc", "Ge", "Ge", "Ge", "Ge", "Ge", "Ge", "Ge", "Ge", "Ge", "Ge", "Ge", "Ge", "Ge", "Ge", "Ge", "Ge", "Ge", "Ge", "Ge", "Ge", "Ge", "Ge", "Ge", "Ge", "Ge", "Ge", "Ge", "Ge", "Ge", "Ge", "Ge", "Ge", "Ge", "Ge", "Ge", "Ge", "Ge", "Ge", "Ge", "Ge", "Ge", "Ge", "Ge", "Ge", "Ge", "Ge", "Ge", "Ge", "Ge", "Ge", "Ge", "Ge", "Ge", "Ge", "Ge", "Ge", "Ge", "Ge", "Ge", "Ge", "Ge", "Ge", "Ge", "Ge", "Ge", "Ge", "Ge", "Ge", "Ge", "Ge", "Sc", "Sc", "Sc", "Sc", "Ag", "Ag", "Ag", "Sc", "Sc", "Sc", "Ge", "Ge", "Ge", "Ge", "Ge", "Ag", "Ag", "Ag", "Sc", "Sc", "Sc", "Sc", "Ag", "Sc", "Ag", "Ag", "Ag", "Ag", "Ag", "Ag", "Sc", "Sc", "Sc", "Sc", "Sc", "Ag", "Ag", "Ag", "Ag", "Ag", "Sc", "Sc", "Sc", "Sc", "Sc"], "cartesian_positions_angstrom": [[-3.568, 3.903, -15.385], [-4.715, 6.776, -15.342], [-8.06, 7.626, -15.184], [1.721, 5.155, -15.374], [-0.374, 3.231, -15.364], [-11.28, 8.123, -15.166], [-9.47, 10.337, -15.492], [-5.875, 9.456, -15.279], [-6.903, 4.976, -14.905], [-1.588, 5.947, -14.821], [-9.716, 7.859, -12.867], [-3.379, 7.149, -12.909], [0.2, 4.645, -13.087], [-6.354, 7.294, -12.987], [2.954, 4.377, -12.971], [-2.041, 3.074, -13.077], [-7.748, 9.814, -13.152], [1.169, 2.205, -12.608], [-4.868, 4.815, -12.686], [-8.555, 5.48, -12.302], [-1.334, 6.162, -11.904], [-3.327, 3.442, -10.867], [-8.274, 8.179, -10.566], [-8.051, 11.556, -10.652], [-6.226, 5.989, -10.332], [0.085, 4.718, -10.18], [-6.053, 9.894, -10.021], [-1.153, 2.079, -10.142], [1.673, 1.998, -9.9], [-3.404, 6.14, -10.106], [-5.964, 3.943, -8.733], [-5.936, 7.878, -8.615], [2.089, 4.076, -8.474], [-10.096, 7.931, -8.432], [-2.087, 4.2, -8.594], [-3.899, 7.988, -7.143], [-4.055, 4.043, -7.132], [-7.962, 7.954, -7.135], [-0.021, 4.063, -7.119], [-8.043, 11.99, -6.982], [0.007, 2.042, -5.688], [-8.044, 5.964, -5.69], [-8.024, 9.947, -5.659], [-0.007, 6.056, -5.683], [-4.016, 6.019, -5.676], [-6.02, 10.033, -4.257], [-2.007, 6.02, -4.257], [-6.02, 6.02, -4.257], [2.007, 2.007, -4.257], [-2.007, 2.007, -4.257], [-10.033, 8.027, -2.838], [-2.007, 8.027, -2.838], [-6.02, 8.027, -2.838], [2.007, 4.013, -2.838], [-2.007, 4.013, -2.838], [-4.013, 8.027, -1.419], [0.0, 4.013, -1.419], [-4.013, 4.013, -1.419], [-8.027, 8.027, -1.419], [4.013, 4.013, -1.419], [-8.027, 6.02, 0.0], [0.0, 6.02, 0.0], [-4.013, 6.02, 0.0], [-8.027, 10.033, 0.0], [0.0, 2.007, 0.0], [-2.007, 6.02, 1.419], [2.007, 2.007, 1.419], [-2.007, 2.007, 1.419], [-6.02, 6.02, 1.419], [-6.02, 10.033, 1.419], [-2.007, 8.027, 2.838], [2.007, 4.013, 2.838], [-2.007, 4.013, 2.838], [-6.02, 8.027, 2.838], [-10.033, 8.027, 2.838], [0.0, 4.013, 4.257], [-8.027, 8.027, 4.257], [4.013, 4.013, 4.257], [-4.013, 4.013, 4.257], [-4.013, 8.027, 4.257], [0.012, 6.02, 5.676], [-8.044, 10.036, 5.677], [-0.028, 2.001, 5.701], [-4.025, 6.018, 5.655], [-8.043, 6.021, 5.687], [2.0, 2.027, 7.094], [-6.017, 5.984, 7.078], [-2.023, 6.01, 7.045], [-6.042, 10.052, 7.1], [-2.036, 1.937, 7.153], [-5.955, 7.993, 8.486], [-10.024, 8.086, 8.539], [-2.025, 4.03, 8.491], [-2.048, 7.978, 8.528], [2.001, 3.934, 8.662], [-7.969, 7.935, 10.027], [0.086, 0.364, 10.117], [-4.025, 4.015, 10.035], [-0.106, 3.967, 10.086], [-3.946, 7.994, 10.277], [-5.926, 9.985, 10.534], [-5.987, 6.022, 10.646], [-2.168, 2.01, 10.731], [-1.949, 5.977, 10.805], [-8.931, 10.165, 10.878], [-4.056, 4.198, 12.664], [-0.172, 3.874, 12.703], [-8.019, 8.063, 12.795], [0.12, 0.289, 12.924], [-4.138, 7.904, 12.947], [-6.044, 10.122, 13.306], [-6.277, 5.997, 13.357], [-9.839, 10.198, 13.226], [-2.246, 1.974, 13.443], [-1.902, 6.103, 13.514], [-9.883, 8.289, 15.206], [-0.01, 5.814, 15.652], [-6.333, 7.864, 15.332], [-2.182, 3.996, 15.295], [-5.489, 4.348, 15.287], [1.085, 3.16, 15.332], [-7.849, 10.288, 15.512], [-3.664, 6.64, 15.653], [-8.312, 5.84, 15.516], [-0.97, 1.19, 15.72], [2.535, 2.944, 17.886], [-6.047, 9.793, 17.851], [-0.535, 3.492, 17.636], [-3.908, 4.418, 17.715], [-6.988, 4.919, 17.949], [0.726, 0.702, 17.84], [-8.262, 8.037, 17.895], [1.411, 5.623, 18.088], [-1.754, 6.251, 17.945], [-5.123, 7.066, 17.947], [-9.862, 8.4, 20.437], [-6.596, 7.712, 20.327], [-0.905, 0.884, 20.308], [-0.382, 6.077, 20.624], [-3.39, 6.693, 20.262], [-7.794, 10.343, 20.238], [-4.53, 9.669, 20.341], [0.84, 3.132, 20.253], [-2.254, 3.972, 20.231], [-5.489, 4.741, 20.486]]}}], "notes_on_the_results": {"notes": ["at electron barriers under 0.28 eV the Fermi level is inside r²SCAN's own conduction band, whose electrons may hold the barrier up", "in all of its cells the two crystals have mixed, so the interface isn't abrupt: the barrier there is that of the mixed layer found, and not of the contact's own crystal and face, and the interface energy includes the heat of that reaction, as far as this thin cell and short search let it go", "the search could add or remove atoms at the chemical potentials given, as if from a reservoir, and the interface energy includes what that gained; had the two crystals been their only source, with pure elements left over, the same cells would give −0.79 J/m², or less if those elements reacted in turn"]}, "run_times": ["structure search with the learned potential PET-MAD, 5 runs (109 to 172 atoms): 551 to 863 s each on 16 vCPUs (AMD EPYC).", "r²SCAN relaxation in our DFT code, 2 runs (109 to 145 atoms): 134 to 223 s each on 16 vCPUs (AMD EPYC).", "r²SCAN single point in our DFT code (109 atoms): 508 s on 16 vCPUs (AMD EPYC).", "r²SCAN single point in our DFT code (145 atoms): 258 s on 60 vCPUs (AMD EPYC)."]}